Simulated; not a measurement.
{"formula": "AuCr(SO4)2", "space_group": "C2/m", "property": "effective masses", "method": {"name": "r²SCAN+U without spin–orbit coupling or phonons, as the bare bands' conductivity masses, averaged over each edge's carriers at 300 K", "program": "The DFT code and BoltzTraP2 26.3.1"}, "notes": ["A carrier's mass is the harmonic mean over directions.", "The distance to the next band is the least at one k-point, among the states within 0.1 eV of the edge.", "The masses are averaged over magnetic domains.", "Spin–orbit coupling on its heavy atoms can change the masses markedly.", "The moments are held in their order, which a real crystal may have lost at 300 K. Another order, even of nearly the same energy, can halve or double a heavy mass.", "These masses can depend strongly on the U, and with the same U two codes differed by a quarter in one of our tests. Real carriers in such a crystal may hop as small polarons, which are left out.", "The remaining notes are on the crystal's structure and ground state.", "In our tests on oxides, the gap in r²SCAN with a U missed measured ones by 0.5 eV on average, and was about as often too wide as too narrow.", "With spin–orbit coupling a gap in r²SCAN+U is usually too narrow, so it needn't be nearer the real one than the gap without.", "r²SCAN+U can choose the wrong magnetic order, or give one to a crystal that really has none."], "caution": "Some of these results are doubtful; see the notes after them.", "values": {"electron_mass_mₑ": 7.3, "electron_masses_by_direction_mₑ": {"at 3° from [101]": 4.8, "along b": 6.7, "at 5° from [10−1]": 20}, "electron_density_of_states_mass_mₑ": 9.2, "effective_density_of_conduction_states_at_300_K_per_cm3": 7e+20, "distance_to_the_next_conduction_band_of_its_spin_eV": 0.02, "hole_mass_mₑ": 9.9, "hole_masses_by_direction_mₑ": {"along b": 7.1, "at 20° from the normal to the ab plane": 8.3, "at 20° from a": 24}, "hole_density_of_states_mass_mₑ": 13, "effective_density_of_valence_states_at_300_K_per_cm3": 1.1e+21, "distance_to_the_next_valence_band_of_its_spin_eV": 0.0}, "structure": {"cell": {"a": 8.336, "b": 5.16, "c": 8.031, "beta": 100.57}, "sites": [["Au", "2a", 0, 0, 0], ["Cr", "2c", 0, 0, 0.5], ["S", "4i", 0.3206, 0, 0.3039], ["O", "4i", 0.2138, 0, 0.4304], ["O", "4i", 0.2352, 0, 0.127], ["O", "8j", 0.0736, 0.2673, 0.6729]], "relaxed_in": "r²SCAN+U (U = 1 eV on Cr)", "starting_structure": "a calculated one from the Alexandria database"}, "ground_state": {"method": "r²SCAN+U", "program": "dft", "energy_above_hull_meV_per_atom": 63, "magnetic_order": "antiferromagnetic"}, "notes_on_the_results": {"notes": ["The magnetic cell is twice as large as the crystal's primitive cell. That folds the bands, so the next band can be the same one, brought from another wavevector."], "on_the_method": {"known_error": "We have no test on magnets or on bands as narrow as its electrons' and holes', whose masses depend strongly on the functional and the U, and whose real carriers often hop as small polarons."}}, "run_times": {"this_property": ["r²SCAN+U single point with band energies, 6 runs (24 atoms, 128 k-points, spin-polarised): from 22 s (bands at 1 k-point) to 69 s (bands at 320 k-points) on 16 vCPUs (AMD EPYC), summing to 5.2 min.", "BoltzTraP2, band interpolation and Boltzmann transport (24 atoms, 12 bands, 600 irreducible k-points): 8 s on 4 vCPUs (Intel Xeon).", "Together these used 83 vCPU-minutes."]}}